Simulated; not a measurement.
{"formula": "Ca3SiO", "space_group": "Imma", "property": "point defect", "of": {"defect": "interstitial H"}, "method": {"name": "HSE06 supercell at one k-point, with the atoms held where r²SCAN left them after a search in PBEsol, and corrected for its size", "program": "VASP 6.6.1, with our DFT code for the band gap and the permittivities, and pydefect 0.10.1 for the correction", "known_error": "Hydrogen's levels were 0.09 eV from measured ones on average in eight semiconductors."}, "notes": ["Only its likeliest places were calculated, so a lower one may have been missed. Only the nearest neighbours are listed, so longer bonds may be left out.", "A shallow level's depth isn't the hybrid's own, since the model takes its mass and permittivity from the study in r²SCAN.", "The remaining notes are on the crystal's structure and ground state.", "A measured crystal that otherwise matches it is reported with a distortion to a lower symmetry, which the calculated one lacks."], "caution": "Some of these results are doubtful; see the notes after them.", "values": {"host_band_gap_eV": 0.59, "stable_charges": [1, 0], "transition_levels": [{"charges": "+1/0", "above_valence_band_eV": 0.59, "below_conduction_band_eV": 0.0, "kind": "shallow donor"}]}, "structure": {"cell": {"a": 6.636, "b": 9.387, "c": 6.659}, "sites": [["Ca", "4e", 0, 0.25, 0.0361], ["Ca", "8g", 0.25, 0.5184, 0.25], ["Si", "4e", 0, 0.25, 0.501], ["O", "4a", 0, 0, 0]], "relaxed_in": "r²SCAN", "starting_structure": "a calculated one from the Materials Project"}, "ground_state": {"method": "r²SCAN", "program": "our DFT code", "energy_above_hull_meV_per_atom": 0, "magnetic_order": "none"}, "notes_on_the_results": {"notes": ["Charges from +1 to −1 were calculated, in a supercell of 60 atoms whose images lie 11.5 Å apart. There, at one mean-value k-point, away from Γ, VASP relaxed twelve defect structures with PBEsol, and then, with r²SCAN, the best at each charge that the defect held. A relaxation stops, often at its first step in the second functional, once it is predicted to gain under 4 meV more in the first or 8 meV in the second, and that gain is counted. One that runs out of steps may have up to 50 meV left. The size correction (after Kumagai and Oba) uses a static permittivity of 28 to 32 by axis, from our DFT code's perturbation theory with r²SCAN. That functional gives this crystal a direct gap of only 0.30 eV, so the permittivity is a rough one, from a coarse k-mesh that avoids the points of high symmetry.", "VASP then ran HSE06 on three of the defect's structures and on the perfect cell, with the atoms held. Those are the states that were stable in r²SCAN or might become so, and the hybrid hasn't tested any other charge. The valence-band top is the perfect cell's highest level, moved by r²SCAN's step from its k-point to the true top, and the gap of 0.6 eV is HSE06's by our DFT code.", "As the Fermi level rises through the gap, the defect's charge goes from +1 to 0. (+1/0) is shallow: no deeper state of its electron was found, and a hydrogen-like model with a calculated band mass of 0.17 free-electron masses binds it by under 0.01 eV. No negative state was found to be stable in the gap (though the crossing (+1/−1) lies only 0.02 eV inside the conduction band).", "Counting from the valence-band top, the study from r²SCAN's energies, in the same gap, has (+1/−1) at 0.56 eV.", "At a charge of +1, it has 1 Si at 1.59 Å.", "The remaining notes are on the crystal's structure and ground state.", "In r²SCAN, a gap as narrow as this crystal's is often half the real one, or less."]}, "run_times": {"this_property": ["Our DFT code, r²SCAN single point (10 atoms, 48 k-points): 4 s on 4 vCPUs (AMD EPYC).", "Our DFT code, HSE06 single point (10 atoms, 4×4×4 k-mesh): 19 s on 16 vCPUs (AMD EPYC).", "Our DFT code, r²SCAN single point with band energies (10 atoms, 108 k-points, bands at 4 k-points): 10 s on 4 vCPUs (AMD EPYC).", "Our DFT code, r²SCAN DFPT permittivity and Born charges with their ground state (10 atoms, 48 k-points): 64 s on 16 vCPUs (AMD EPYC).", "Our DFT code, r²SCAN DFPT Γ-point phonons with their ground state (10 atoms, 48 k-points): 5.3 min on 16 vCPUs (AMD EPYC).", "pydefect, finite-size charge corrections, 14 runs: 1 to 3 s each on 4 vCPUs (AMD EPYC), summing to 23 s.", "Its runs, timed or not, include those on the perfect crystal, and the semilocal search for the defect's structures."]}}